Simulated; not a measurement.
{"material": "amorphous In₅₇Hf₂₄Zn₁₂Ga₇ oxide", "nominal_atomic_percent": {"Ga": 2.73, "Hf": 9.38, "In": 22.27, "O": 60.94, "Zn": 4.69}, "how_its_cells_were_made": "The learned potential PET-MAD-S 1.6 cooled 6 melts of about 101 atoms (starting temperature 3900 to 4400 K) at 85 to 97 K/ps, with its pressure corrected to DFT's, to 45% of their starting temperature, and then to 300 K in a few ps. VASP, in r²SCAN+rVV10 without spin, then relaxed each glass's atoms and volume at 0 K. Springs kept the hot anions from pairing. So fast a quench leaves more disorder than a real glass has, and the composition may really crystallise or unmix.", "cell": "Number 1 of 6. One cell's values scatter about the glass's.", "atoms_in_the_cell": {"Ga": 3, "Hf": 9, "In": 23, "O": 62, "Zn": 5}, "structure": {"method": "A learned potential's quench, last relaxed in r²SCAN+rVV10 by our DFT code.", "cubic_cell_side_angstrom": 10.862, "positions_angstrom": {"Ga": [[5.4, 4.19, 0.89], [3.87, 8.88, 4.64], [1.6, 9.77, 10.38]], "Hf": [[5.41, 2.82, 4.41], [0.21, 7.39, 0.75], [7.67, 4.55, 5.6], [7.1, 0.96, 7.16], [4.37, 9.01, 8.15], [6.92, 3.84, 9.02], [10.45, 5.62, 5.97], [6.59, 9.35, 10.58], [2.1, 6.26, 3.94]], "In": [[6.61, 10.1, 3.99], [1.83, 2.89, 4.38], [9.34, 10.53, 1.79], [1.51, 10.01, 2.88], [1.69, 2.05, 9.91], [9.33, 7.3, 8.65], [1.74, 7.95, 6.54], [4.15, 8.42, 1.38], [2.2, 4.82, 1.23], [7.46, 6.45, 0.65], [9.65, 10.47, 9.24], [4.86, 5.87, 6.57], [1.98, 0.31, 7.21], [10.12, 2.41, 7.61], [4.2, 0.98, 2.07], [9.5, 4.86, 2.65], [4.84, 1.27, 9.77], [7.41, 8.25, 6.36], [2.6, 3.48, 7.17], [3.97, 6.18, 9.67], [0.46, 1.9, 1.84], [9.25, 1.86, 4.28], [7.53, 2.42, 1.64]], "O": [[6.31, 2.77, 10.79], [8.89, 3.81, 8.87], [0.75, 6.05, 2.25], [1.18, 2.01, 6.19], [8.37, 10.18, 0.01], [9.52, 3.75, 6.08], [2.67, 4.39, 3.2], [5.87, 10.35, 8.79], [10.72, 3.25, 3.41], [3.82, 4.5, 0.08], [2.79, 10.1, 9.05], [5.39, 10.82, 0.6], [9.08, 0.93, 6.1], [3.55, 9.7, 6.36], [6.62, 4.79, 7.3], [6.17, 5.49, 1.95], [8.46, 4.33, 0.95], [8.59, 6.43, 6.77], [0.01, 8.81, 9.98], [3.35, 1.76, 0.28], [2.08, 8.56, 4.26], [5.81, 5.04, 4.78], [3.05, 7.48, 8.14], [3.76, 3.02, 5.42], [0.76, 3.46, 0.43], [8.47, 1.18, 8.56], [8.91, 9.15, 7.69], [3.84, 4.86, 8.03], [0.68, 9.69, 6.59], [0.35, 0.9, 8.64], [0.93, 3.71, 8.52], [6.33, 8.35, 1.46], [5.67, 7.66, 7.3], [1.45, 4.83, 5.55], [3.6, 6.79, 2.59], [5.26, 0.89, 4.02], [10.16, 6.11, 10.21], [10.61, 8.9, 2.17], [5.93, 2.22, 8.25], [2.05, 8.76, 1.0], [6.13, 5.35, 10.09], [5.34, 2.88, 2.33], [8.55, 8.97, 4.68], [2.23, 1.32, 2.95], [5.62, 8.25, 4.36], [3.4, 6.86, 5.43], [6.88, 2.53, 5.8], [4.71, 8.16, 10.14], [9.2, 6.87, 1.8], [7.81, 0.56, 2.95], [9.38, 1.7, 1.08], [3.8, 9.86, 2.89], [0.28, 7.02, 4.76], [7.69, 7.73, 9.88], [0.87, 0.37, 0.39], [0.31, 6.65, 7.59], [10.62, 0.41, 3.38], [6.58, 10.22, 6.11], [8.93, 5.75, 4.43], [7.89, 3.37, 3.63], [3.12, 1.77, 8.32], [1.91, 6.36, 10.6]], "Zn": [[5.41, 6.46, 3.38], [9.87, 4.08, 10.5], [9.79, 9.96, 5.93], [0.98, 5.57, 9.09], [9.59, 7.74, 3.59]]}}, "density": {"method": "The volume that VASP's r²SCAN+rVV10 gave after the learned potential's quench.", "known_error": "It was 4% from the measured density (root mean square) in 45 oxide glasses and dense films.", "g_per_cm3": 7.48}, "thermal_conductivity": {"method": "Calculated by the harmonic theory of Allen and Feldman, in r²SCAN+rVV10 without spin, by our plane-wave PAW DFT code. That relaxed the cell's atoms again at its volume, to 0.003 eV/Å, and found its force constants by perturbation theory, at 500 eV and Γ. They were interpolated to 4×4×4 wavevectors, with the long-ranged forces of the Born charges. A mode's diffusivity sums its couplings to the others by the heat flux, and we gave that sum's delta function a Gaussian's standard deviation of 0.99 meV, which is four spacings of the lower half of the modes. The modes have Bose–Einstein statistics, and the structure is frozen at every temperature. Anharmonicity, the long free paths of sound waves, any electrons' heat and a film's interfaces are left out.", "known_error": "It usually reads low, and it failed its check on films. For about 55 bulk oxide glasses at room temperature, it gave a median 0.8 of the measured value, and 0.65 to 1.1 for eight in ten. About a quarter of those were measured as diffusivities, which we multiplied by our own heat capacities. For 19 oxide and nitride films the median was 0.8 too, but that range was 0.5 to 1.6, and it predicted the changes between one laboratory's films no better than assuming none. In–Zn and In–Ga–Zn oxides read 0.45 to 0.75, and no oxide of Hf or Zr could be checked. Other temperatures are nearly unchecked, and the cold values can be much lower still, as Si₃N₄'s was at 100 K.", "at_300_k_w_per_m_k": 0.84, "along_x_y_and_z_at_300_k_w_per_m_k": [0.814, 0.856, 0.849], "by_temperature_w_per_m_k": {"100 K": 0.457, "150 K": 0.609, "200 K": 0.715, "250 K": 0.789, "300 K": 0.84, "400 K": 0.901, "500 K": 0.933, "600 K": 0.953}}, "dielectric_response": {"method": "Perturbation theory in r²SCAN+rVV10 by our DFT code, on a shifted 2×2×2 mesh, with the ions' part from the harmonic modes at Γ. One soft mode can dominate that part in a cell.", "known_error": "These weren't themselves checked against measurements. In 356 oxide cells both constants were a median 2% above those of a method in VASP, whose static constant erred by about 25% against measured oxides. That one was 1.6 to 1.8 times too high for five of nine films with much La or Zr, and only 0.4 to 0.6 of the four highest measured constants, those of Nb₂O₅, SrTa₂O₆, LaLuO₃ and a bismuth borate.", "electronic_dielectric_constant": 4.39, "static_dielectric_constant": 18.9, "mean_born_charges_e": {"Ga": 2.98, "Hf": 4.87, "In": 3.34, "O": -2.27, "Zn": 2.22}}, "run_times": ["r²SCAN+rVV10 relaxation, perturbation theory with a field and Allen–Feldman sums in our DFT code (102 atoms): 737 s on 16 vCPUs (AMD EPYC)."]}